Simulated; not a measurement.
{"formula": "Cs2SrCu2I6", "space_group": "C2/m", "property": "electric field gradients and quadrupole couplings", "method": {"name": "r²SCAN+rVV10", "program": "dft", "known_error": "In our tests on 74 crystals, 83 quadrupole couplings of various elements lay typically 10% from the measured ones, and within 25% four times in five, though small ones can be far off."}, "notes": ["The gradients are for atoms at rest. Vzz is the tensor's principal value of largest size. A coupling is the size of eQVzz/h, for the isotope's tabulated quadrupole moment Q (Stone, IAEA, INDC(NDS)-0833, 2021). A site's number counts its element's sites in the structure's order.", "Spin–orbit coupling is left out, which can move the gradients at and beside I. In our tests it moved some heavy elements' by next to nothing, and Bi's in Bi₂Se₃ by over half.", "The remaining notes are on the crystal's structure and ground state.", "r²SCAN binds monovalent Cu in halides too weakly against divalent Cu and the metal, by 0.3 to 0.5 eV for each Cu atom in our tests against measurement. So it makes the real CuCl, CuBr and CuI unstable, and halides with less Cu too stable.", "r²SCAN+rVV10 puts Cu's and Ag's filled d levels too high, so such a compound's gap is typically 1 to 2 eV too narrow, and can close."], "caution": "Some of these results are doubtful; see the notes after them.", "structure": {"cell": {"a": 14.75, "b": 8.504, "c": 8.781, "beta": 122.77}, "sites": [["Cs", "4i", 0.2405, 0, 0.7354], ["Sr", "2a", 0, 0, 0], ["Cu", "4i", 0.4574, 0, 0.3185], ["I", "4i", 0.2568, 0, 0.187], ["I", "8j", 0.0474, 0.2504, 0.3116]], "relaxed_in": "r²SCAN+rVV10", "starting_structure": "a calculated one from the Alexandria database"}, "values": {"sites": {"Cs": {"Vzz_1e21_V_per_m2": -1.77, "asymmetry": 0.95, "isotope": "133Cs", "quadrupole_coupling_size_MHz": 0.147, "highest_NQR_line_MHz": 0.028}, "Sr": {"Vzz_1e21_V_per_m2": -1.44, "asymmetry": 0.72, "isotope": "87Sr", "quadrupole_coupling_size_MHz": 10.6, "highest_NQR_line_MHz": 1.69}, "Cu": {"Vzz_1e21_V_per_m2": 9.0, "asymmetry": 0.03, "Vzz_axis": "towards a neighbouring Cu", "isotope": "63Cu", "quadrupole_coupling_size_MHz": 47.9, "highest_NQR_line_MHz": 24.0}, "I1": {"Vzz_1e21_V_per_m2": 25.6, "asymmetry": 0.01, "isotope": "127I", "quadrupole_coupling_size_MHz": 426, "highest_NQR_line_MHz": 128}, "I2": {"Vzz_1e21_V_per_m2": 22.9, "asymmetry": 0.31, "isotope": "127I", "quadrupole_coupling_size_MHz": 381, "highest_NQR_line_MHz": 112}}}, "ground_state": {"method": "r²SCAN+rVV10", "program": "dft", "energy_above_hull_meV_per_atom": 68, "magnetic_order": "none"}, "notes_on_the_results": {"notes": ["By Löwdin's projections, Cu's d orbitals hold 9.89 electrons, and dxy + dx²−y² − (dxz + dyz)/2 − dz² is +0.02, with z along the axis of Vzz. These counts move charge from anions to cations, so they compare only between sites with like neighbours, and to about 0.03 electron. A positive imbalance makes Vzz more positive, but uneven p orbitals, which aren't counted, often outweigh it.", "Where the asymmetry is near 1, Vzz's sign and axis say little.", "The remaining notes are on the crystal's structure and ground state.", "The crystal's relaxation moved far from the starting structure."]}, "run_times": {"this_property": ["r²SCAN+rVV10 single point with electric field gradients (11 atoms, 100 k-points): 23 s on 16 vCPUs (Intel Xeon).", "r²SCAN+rVV10 single point (11 atoms, 100 k-points): 29 s on 16 vCPUs (Intel Xeon).", "Together these used 14 vCPU-minutes."]}}